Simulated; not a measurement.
{"title": "HCl breaking the Si–O back bond of (*O)₃SiCl, on α-cristobalite SiO₂(101) with 4.9 single silanols per nm²", "sort": "cleavage of a back bond", "process": "chemical etching, by neutral molecules or atoms in a vacuum, with no ions, light or solvent", "equation": "(*O)₃SiCl + HCl(g) → (*O)₂SiCl₂ + *OH", "notation": "A star marks an atom that is bound to the rest of the solid, a dot a dangling bond, and (g) one molecule or atom in the gas.", "surface": "α-cristobalite SiO₂(101) with 4.9 single silanols per nm². On the reacting Si atom, Cl took the place of OH.", "molecules": ["HCl, hydrogen chloride"], "series": [{"series": "A molecule breaks one of a surface atom's bonds (the proton's relay: none; the surface: α-cristobalite SiO₂(101) with 4.9 single silanols per nm²; the site: 1; the bond: to *O (a back bond); the atom's end groups: Cl; the atom's bonds to the solid: 3)", "what_changes": "the etchant", "here": "HCl"}, {"series": "A molecule breaks one of a surface atom's bonds (the etchant: HCl; the surface: α-cristobalite SiO₂(101) with 4.9 single silanols per nm²; the site: 1; the bond: to *O (a back bond); the atom's end groups: Cl; the atom's bonds to the solid: 3)", "what_changes": "the proton's relay", "here": "none"}, {"series": "A molecule breaks one of a surface atom's bonds (the etchant: HCl; the proton's relay: none; the surface: α-cristobalite SiO₂(101) with 4.9 single silanols per nm²; the site: 1; the bond: to *O (a back bond); the atom's bonds to the solid: 3)", "what_changes": "the atom's end groups", "here": "Cl"}, {"series": "A molecule breaks one of a surface atom's bonds (the etchant: HCl; the proton's relay: none; the atom's end groups: Cl; the atom's bonds to the solid: 3; the kind of bond: one to the solid)", "what_changes": "the surface and its site, and where an atom has unlike bonds the one that breaks", "here": "α-cristobalite SiO₂(101) with 4.9 single silanols per nm²; site 1; (*O)₃SiCl; bond to *O (a back bond)"}, {"series": "A molecule breaks one of a surface atom's bonds (the etchant: HCl; the proton's relay: none; the surface: α-cristobalite SiO₂(101) with 4.9 single silanols per nm²; the site: 1; the atom's end groups at first: Cl; the kind of bond: one to the solid; the earlier steps' gas: HCl)", "what_changes": "the number of earlier steps on that atom", "here": "0, (*O)₃SiCl, bond to *O (a back bond)"}, {"series": "A molecule breaks one of a surface atom's bonds (the etchant: HX; the proton's relay: none; the surface: α-cristobalite SiO₂(101) with 4.9 single silanols per nm²; the site: 1; the bond: to *O (a back bond); the atom's end groups: X; the atom's bonds to the solid: 3)", "what_changes": "the halogen X", "here": "Cl"}], "method": {"slab": "The slab was cut from the bulk crystal, with two sheets of tetrahedra. Its lowest layers are held at the bulk's places, and their cut bonds are capped with H. Its top was annealed with the learned potential PET-MAD-S 1.6, and r²SCAN+rVV10 then chose among several forms. For this record DFT relaxed all but the 40 held atoms of the slab's 111 (Si₃₂H₁₅O₆₃Cl), in a periodic cell of 12.86 by 12.86 Å at 99° (1.63 nm²) that is 22.5 Å high. The cell's sides and the held atoms' places were set beforehand, with our DFT code, another plane-wave PAW code.", "dft": "Plane-wave PAW DFT in VASP 6.6.1, with a cutoff of 500 eV, the Γ point alone, Gaussian smearing of 0.01 eV and a dipole correction. Each gas is one molecule in a box, at the same cutoff. The PAW datasets are VASP's Cl_h, H_GW, O_GW_new and Si, whose projectors are applied in real space on slabs. Structures were converged on r²SCAN+rVV10's own forces, to 0.03 eV/Å unless a doubt says otherwise, by our optimiser, in which a learned potential only chooses the next point. Each energy is then a single point from a fresh start, with its total moment held at a whole number. Where a closed shell on a slab had orbitals that polarise easily, or a narrow gap, a start with opposed moments was tried too, and a triplet if that won, if the gap was narrow or, in r²SCAN+rVV10, if one atom had filled and empty levels close together. A molecule with a small gap was tried at other total moments. Other methods began from r²SCAN+rVV10's moments, and on a slab kept an open shell's total. The lowest state is given, and that search can miss a lower one. The values in HSE06-D3(BJ), rev-vdW-DF2 and RPBE are such single points on r²SCAN+rVV10's structures, and not those methods' own minima or saddles. RPBE has no dispersion term, so can put a state that dispersion binds, as it does a large adsorbed molecule, far too high. Short launches in RPBE start each run, seed its spins, and print the charges of r²SCAN+rVV10's orbitals, which they then hold still. Their energies and forces, of which VASP can warn, aren't used. HSE06's exact exchange is on VASP's coarser grid (PRECFOCK = Fast), which by an estimate puts about 1% of such cases off by 0.02 to 0.05 eV, or over 10% of a small value.", "search": "Paths were searched with the potential PET-MAD (PET-MAD-S 1.6, learned from r²SCAN without spin), with D3(BJ) added. From 3 choices of reacting atoms it relaxed 172 poses with the bonds half made, tried to climb from 24 of them to saddles, and drove the bonds from 16 other starts, and found 24 paths, repeats included. 4 of the lowest paths were then tried in DFT. The record gives one that runs downhill from the gas if there is one, and otherwise the lowest, preferring those without side reactions. Each saddle has a negative curvature in DFT, and was followed down on both sides. A lower path, or another reaction altogether, may exist. Any barrier between the gas and the path's start wasn't searched for in DFT. Beside those counts, a second search from 33 new starts, with another learned potential, offered DFT two further paths. The lowest product was also sought by a second search, from new starts. Adsorbed forms were then sought again, by 268 relaxations on PET-MAD, this time also keeping those in which a proton passes to a base. DFT relaxed 1 of the new forms, which gave the adsorbed complex. That further search for adsorbed forms also began on O atoms within 5.8 Å of the reacting atom, as it did in only a few like steps.", "clusters": "A value “on a cluster” is the slab's in HSE06-D3(BJ), plus the named method's less HSE06-D3(BJ)'s on H6Cl2O3Si2, which is cut from each structure around the reacting atoms, with H on its 5 cut bonds. A gas is its own cluster. Those runs are PySCF's, all-electron and scalar-relativistic (X2C), with density fitting and no counterpoise correction. The functionals are in x2c-TZVPPall with added diffuse functions, and the VV10 and rVV10 terms are evaluated on densities that were converged without them. CCSD(T) is on restricted Hartree–Fock orbitals in x2c-TZVPPall, with a frozen core, and without the empty natural orbitals that MP2 and HSE06 hardly fill. MP2 adds those orbitals and the step to x2c-QZVPPall with diffuse functions, without extrapolating. Whatever the cluster leaves out, such as most of a molecule's binding by dispersion, stays the hybrid's. As a test of the cut, the change from r²SCAN+rVV10 to HSE06-D3(BJ) in the barrier differs by 0.01 eV between cluster and slab, or 0% of that value. In six steps of deposition, ωB97M-V's values on a cluster lay a mean 0.07 eV (6%) from its values on the whole slab in our DFT code, mostly binding more, and 0.19 eV (25%) for one adsorption.", "zero_point_terms": "They are harmonic, from the vibrations of 8 atoms at and around the reacting bonds, with all the others held. DFT's are from central differences of 0.03 Å, which soften the turning of an X–H, so that a free H₂'s or HF's reads up to about 200i cm⁻¹. "}, "known_errors": ["Where 17 saddles from the same search were set against experiments, mostly for small molecules on silicon and metals, r²SCAN+rVV10's energy from the gas was off by 0.38 eV on average (70% of their mean size), and too low in 16. Against seven measured activation energies of eliminations from silanes, halodisilanes and germanes in the gas, r²SCAN+rVV10 with zero-point terms was off by 0.18 eV on average (8%), and missed our mark on the changes between like reactions (0.28 eV off, or about 100% of their mean size). On those molecules ωB97M-V (7%) and CCSD(T) (5%) met our marks. The highest step of one atom's removal didn't predict the measured activation energies of eight whole etches of Si and SiO₂, and missed our mark. Three of those, all by halogens or their atoms, had a stage for which no path to a stable product was found, and the other five were off by 0.8 eV on average (about 80%). These checks, and any counts of repeated searches, are from calculations in our DFT code, another code. The quickest 26 of 28 steps that were searched afresh in both codes had the same sort of outcome, though in one a search found only a part of the path. Their r²SCAN+rVV10 barriers and other energies differed by a mean 0.018 eV (under 2%), and by at most 0.05 eV but for two reaction energies (0.13 and 0.28 eV), whose searches probably found different products. The other 2 weren't compared.", "In a random 44 steps with a whole barrier, a harder search from another seed moved that by a mean 0.04 eV (3%), and lowered no highest saddle by over 0.05 eV, but in two it found only a barrier 0.3 or 0.5 eV (5 or 48%) higher. Of eight with a partial or stray path, it lowered one by 1.05 eV (75% of those barriers' mean). Of 11 with no barrier, it gave a saddle in one. ", "Energies are electronic ones, extrapolated to no smearing, with no zero-point, thermal or entropy terms and no spin–orbit coupling. They hold for this slab and coverage, and the slab's size wasn't varied for this case.", "A lower adsorbed form may still lie nearby. "], "reacting_bonds": {"mechanism_searched": "The reacting Si atom gains Cl, and the O atom from which it parts gains H.", "site_and_mechanism": "directly", "bonds_to_form": ["Si81–Cl112", "O78–H113"], "bonds_to_break": ["Cl112–H113", "Si81–O78"]}, "outcome": "One saddle was found on the path.", "values": [{"quantity": "barrier", "definition": "The energy of the saddle less that of the adsorbed complex. The path itself starts 0.21 eV above the latter, and no barrier between those two was calculated.", "eV": {"r²SCAN+rVV10": 1.85, "CCSD(T) on a cluster": 2.02, "HSE06-D3(BJ)": 1.85, "rev-vdW-DF2": 1.75, "RPBE": 1.87, "ωB97M-V on a cluster": 1.89}, "agreement": "The slab's 3 methods with dispersion span 0.10 eV, or 5% of r²SCAN+rVV10's value.", "zero_point_term_to_add_eV": {"r²SCAN+rVV10": 0.06}}, {"quantity": "saddle's energy from the gas", "definition": "The energy of the saddle less that of the reactants apart. It's negative where the saddle lies below the gas's level.", "eV": {"r²SCAN+rVV10": 1.35, "CCSD(T) on a cluster": 1.55, "HSE06-D3(BJ)": 1.36, "rev-vdW-DF2": 1.29, "RPBE": 1.74, "ωB97M-V on a cluster": 1.41}, "agreement": "The slab's 3 methods with dispersion agree on the sign, and span 0.07 eV, or 5% of r²SCAN+rVV10's value. RPBE, without dispersion, has the same sign as r²SCAN+rVV10.", "zero_point_term_to_add_eV": {"r²SCAN+rVV10": 0.12}}, {"quantity": "reverse barrier", "definition": "The energy of the saddle less that of the path's end.", "eV": {"r²SCAN+rVV10": 0.47, "CCSD(T) on a cluster": 0.53, "HSE06-D3(BJ)": 0.47, "rev-vdW-DF2": 0.37, "RPBE": 0.42, "ωB97M-V on a cluster": 0.49}, "agreement": "The slab's 3 methods with dispersion span 0.10 eV, or 21% of r²SCAN+rVV10's value.", "zero_point_term_to_add_eV": {"r²SCAN+rVV10": 0.0}}, {"quantity": "adsorption energy", "definition": "The energy of the adsorbed complex less that of the reactants apart. It's negative where the gas binds, before it reacts. Only places near the reacting sites were searched.", "eV": {"r²SCAN+rVV10": -0.49, "CCSD(T) on a cluster": -0.47, "HSE06-D3(BJ)": -0.48, "rev-vdW-DF2": -0.46, "RPBE": -0.13, "ωB97M-V on a cluster": -0.47}, "agreement": "The slab's 3 methods with dispersion agree on the sign, and span 0.03 eV, or 6% of r²SCAN+rVV10's value. RPBE, without dispersion, has the same sign as r²SCAN+rVV10.", "zero_point_term_to_add_eV": {"r²SCAN+rVV10": 0.06}}, {"quantity": "reaction energy", "definition": "The energy of the path's end less that of the reactants apart. It's negative where the step releases energy. The product is the minimum in which this path ends, and may not be the lowest.", "eV": {"r²SCAN+rVV10": 0.88, "CCSD(T) on a cluster": 1.02, "HSE06-D3(BJ)": 0.9, "rev-vdW-DF2": 0.92, "RPBE": 1.32, "ωB97M-V on a cluster": 0.93}, "agreement": "The slab's 3 methods with dispersion agree on the sign, and span 0.04 eV, or 5% of r²SCAN+rVV10's value. RPBE, without dispersion, has the same sign as r²SCAN+rVV10.", "zero_point_term_to_add_eV": {"r²SCAN+rVV10": 0.12}}, {"quantity": "reaction energy to the lowest product found", "definition": "The same equation's energy, to the lowest product of a separate search over sites and conformers, which a learned potential proposed and DFT relaxed. No path to that product was calculated. This case's series take this value. Its route or site: directly. In it O57 is bonded to H113 and Si53; Si81 is bonded to O78, O85, Cl112 and Cl111; Cl112 is bonded to Si81; H113 is bonded to O57.", "eV": {"r²SCAN+rVV10": 0.08, "HSE06-D3(BJ)": 0.11, "rev-vdW-DF2": 0.11, "RPBE": 0.57}, "agreement": "The slab's 3 methods with dispersion agree on the sign, and span 0.03 eV. RPBE, without dispersion, has the same sign as r²SCAN+rVV10."}], "rate_constants": {"about": "log₁₀ of rates in s⁻¹ over one saddle at one site, by harmonic transition-state theory. Each takes its method's energies, and r²SCAN+rVV10's quantum vibrations of the atoms that the zero-point terms cover, with those under 50 cm⁻¹ raised to that. The spread is that of the methods with dispersion. It isn't the whole error, since tunnelling, other paths, anharmonic motion and the other atoms' entropy are left out. None is given where a barrier is too low for the theory, or from a molecule that the method binds by under 3kT. They haven't been checked against measurements, and aren't rates of growth or etching.", "tables": [{"of": "From the gas over the saddle. It's for a free site and an ideal gas at 1 Torr, and holds while adsorbed molecules mostly desorb again. None is given where they would mostly fill the site.", "rates": [{"celsius": 25, "log10_per_second": {"r²SCAN+rVV10": -22.6, "CCSD(T) on a cluster": -26.0, "HSE06-D3(BJ)": -22.8, "rev-vdW-DF2": -21.6, "RPBE": -29.2, "ωB97M-V on a cluster": -23.7}, "spread_in_decades": 4.4}, {"celsius": 250, "log10_per_second": {"r²SCAN+rVV10": -12.1, "CCSD(T) on a cluster": -14.0, "HSE06-D3(BJ)": -12.2, "rev-vdW-DF2": -11.5, "RPBE": -15.8, "ωB97M-V on a cluster": -12.7}, "spread_in_decades": 2.5}, {"celsius": 600, "log10_per_second": {"r²SCAN+rVV10": -6.3, "CCSD(T) on a cluster": -7.5, "HSE06-D3(BJ)": -6.4, "rev-vdW-DF2": -6.0, "RPBE": -8.6, "ωB97M-V on a cluster": -6.7}, "spread_in_decades": 1.5}]}, {"of": "From the adsorbed complex over the saddle. The molecule can desorb instead, so this doesn't rank gases by how readily they react.", "rates": [{"celsius": 25, "log10_per_second": {"r²SCAN+rVV10": -20.6, "CCSD(T) on a cluster": -23.5, "HSE06-D3(BJ)": -20.6, "rev-vdW-DF2": -19.0, "RPBE": -21.1, "ωB97M-V on a cluster": -21.3}, "spread_in_decades": 4.5}, {"celsius": 250, "log10_per_second": {"r²SCAN+rVV10": -6.8, "CCSD(T) on a cluster": -8.4, "HSE06-D3(BJ)": -6.8, "rev-vdW-DF2": -5.8, "RPBE": null, "ωB97M-V on a cluster": -7.1}, "spread_in_decades": 2.6}, {"celsius": 600, "log10_per_second": {"r²SCAN+rVV10": 0.6, "CCSD(T) on a cluster": -0.4, "HSE06-D3(BJ)": 0.6, "rev-vdW-DF2": 1.2, "RPBE": null, "ωB97M-V on a cluster": 0.4}, "spread_in_decades": 1.6}]}, {"of": "Backwards from the path's end over the saddle.", "rates": [{"celsius": 25, "log10_per_second": {"r²SCAN+rVV10": 4.2, "CCSD(T) on a cluster": 3.1, "HSE06-D3(BJ)": 4.2, "rev-vdW-DF2": 5.8, "RPBE": 5.0, "ωB97M-V on a cluster": 3.9}, "spread_in_decades": 2.7}, {"celsius": 250, "log10_per_second": {"r²SCAN+rVV10": 7.6, "CCSD(T) on a cluster": 6.9, "HSE06-D3(BJ)": 7.6, "rev-vdW-DF2": 8.5, "RPBE": 8.0, "ωB97M-V on a cluster": 7.4}, "spread_in_decades": 1.6}, {"celsius": 600, "log10_per_second": {"r²SCAN+rVV10": 9.3, "CCSD(T) on a cluster": 9.0, "HSE06-D3(BJ)": 9.3, "rev-vdW-DF2": 9.9, "RPBE": 9.6, "ωB97M-V on a cluster": 9.2}, "spread_in_decades": 0.9}]}]}, "states": {"about": "All of these are r²SCAN+rVV10's, unless a key names another method. An atom's number is its place in the cell, and a bonded neighbour is any atom within about 1.3 times the sum of the covalent radii, which at a saddle can be a mere contact. Energies count from the surface before the step, with any arriving gas far away. An imaginary wavenumber is from DFT's curvature along a direction that the optimiser's model gave, so its size is roughly a lower limit. Stiff vibrations are the harmonic ones above 1300 cm⁻¹, of the atoms around the reacting bonds alone. A slab's gap and edges are those of the whole thin slab at its k-points, surface states and underside included, so they aren't the material's own. Where a molecule has no bound empty level, its LUMO is a state of its box. The dipole is the whole cell's, and is positive where its positive end is on top. Bader's charges are from VASP's smooth valence density, in basins that critic2 found, and in tests lay up to 0.23 e from those of our DFT code (about 6% of Si's, and 10% of H's). ", "in_order": [{"state": "the surface before the step", "is": "a minimum", "lengths_Å": {"Si81–O78": 1.61}, "bonded_neighbours_Å": {"O78": "Si81 1.61, Si54 1.62", "Si81": "O85 1.61, O78 1.61, O57 1.61, Cl111 2.04"}, "bader_charges_e": {"O78": -1.63, "Si81": 3.18}, "gap_eV": {"r²SCAN+rVV10": 6.64, "HSE06-D3(BJ)": 7.7}, "band_edges_from_the_vacuum_eV": {"r²SCAN+rVV10": {"highest_filled": -8.23, "lowest_empty": -1.58}, "HSE06-D3(BJ)": {"highest_filled": -9.13, "lowest_empty": -1.43}}, "dipole_e_Å": -0.13, "angles_deg": {"Si81–O78–Si54": 138}}, {"state": "the arriving gas", "is": "a molecule of HCl", "lengths_Å": {"Cl112–H113": 1.28}, "stiff_vibrations_per_cm": [2979], "bonded_neighbours_Å": {"Cl112": "H113 1.28", "H113": "Cl112 1.28"}, "bader_charges_e": {"Cl112": -0.3, "H113": 0.3}, "homo_lumo_gap_eV": {"r²SCAN+rVV10": 7.79, "HSE06-D3(BJ)": 8.3}}, {"state": "the adsorbed complex", "is": "a minimum off the path, the lowest that was found with the gas whole, which may lie at another site", "energy_eV": -0.49, "lengths_Å": {"Cl112–H113": 1.31, "H113–O97": 1.79, "Cl112–H102": 2.38}, "stiff_vibrations_per_cm": [2526], "bonded_neighbours_Å": {"O97": "H101 0.97, Si73 1.64", "H102": "O98 0.97", "Cl112": "H113 1.31", "H113": "Cl112 1.31"}, "bader_charges_e": {"O97": -1.48, "H102": 0.67, "Cl112": -0.4, "H113": 0.39, "sum over the atoms from the gas": -0.01}, "gap_eV": {"r²SCAN+rVV10": 6.61, "HSE06-D3(BJ)": 7.49}, "dipole_e_Å": -0.23}, {"state": "the path's start", "is": "a minimum", "energy_eV": -0.28, "lengths_Å": {"Si81–Cl112": 3.94, "O78–H113": 3.37, "Cl112–H113": 1.29, "Si81–O78": 1.61}}, {"state": "the saddle", "is": "a saddle", "energy_eV": 1.35, "lengths_Å": {"Si81–Cl112": 2.24, "O78–H113": 0.98, "Cl112–H113": 2.1, "Si81–O78": 1.9}, "angles_deg": {"H113–Cl112–Si81": 63, "O78–Si81–Cl112": 78, "Cl112–H113–O78": 111, "Si81–O78–H113": 99}, "stiff_vibrations_per_cm": [3389], "bonded_neighbours_Å": {"O78": "H113 0.98, Si54 1.69, Si81 1.90", "Si81": "O85 1.61, O57 1.66, O78 1.90, Cl111 2.12, Cl112 2.24", "Cl112": "Si81 2.24", "H113": "O78 0.98"}, "bader_charges_e": {"O78": -1.52, "Si81": 3.09, "Cl112": -0.73, "H113": 0.67, "sum over the atoms from the gas": -0.05}, "gap_eV": {"r²SCAN+rVV10": 5.57, "HSE06-D3(BJ)": 6.44}, "dipole_e_Å": -0.24}, {"state": "the path's end", "is": "a minimum", "energy_eV": 0.88, "lengths_Å": {"Si81–Cl112": 2.04, "O78–H113": 0.96, "Cl112–H113": 3.5, "Si81–O78": 2.87}, "stiff_vibrations_per_cm": [3757], "bonded_neighbours_Å": {"O78": "H113 0.96, Si54 1.61", "Si81": "O85 1.61, O57 1.63, Cl112 2.04, Cl111 2.04", "Cl112": "Si81 2.04", "H113": "O78 0.96"}, "bader_charges_e": {"O78": -1.5, "Si81": 3.09, "Cl112": -0.74, "H113": 0.7, "sum over the atoms from the gas": -0.05}, "gap_eV": {"r²SCAN+rVV10": 6.24, "HSE06-D3(BJ)": 7.07}, "dipole_e_Å": -0.16}]}, "structures": {"about": "Positions in Å of the reacting groups and the atoms that hold them, with the vacuum along +z. The minima and saddles are r²SCAN+rVV10's. The slab is periodic in its plane, so two bonded atoms may be printed a cell apart.", "the path's start": "Si54 4.65 0.39 11.32; O57 7.37 -1.55 11.65; O78 5.85 0.43 12.41; Si81 7.19 -0.39 12.76; O85 8.45 0.60 12.84; Cl111 6.97 -1.29 14.58; Cl112 6.15 2.30 15.44; H113 5.84 3.09 14.48", "the saddle": "Si54 4.75 0.32 11.30; O57 7.42 -1.56 11.90; O78 6.13 0.50 12.25; Si81 7.47 -0.49 13.18; O85 8.71 0.51 12.92; Cl111 7.97 -1.93 14.65; Cl112 6.50 0.67 14.84; H113 6.04 1.25 12.88", "the path's end": "Si54 4.72 0.49 11.33; O57 7.69 -1.72 12.16; O78 5.91 0.87 12.35; Si81 7.99 -0.78 13.45; O85 8.49 0.66 12.93; Cl111 9.44 -1.40 14.75; Cl112 6.34 -0.84 14.65; H113 6.46 1.64 12.18"}, "run_times": ["search for the lowest product with the learned potential PET-MAD and D3(BJ) (113 atoms): 420 s on 16 vCPUs (AMD EPYC).", "search for the step's paths with the learned potential PET-MAD and D3(BJ) (113 atoms): 3,133 s on 16 vCPUs (AMD EPYC).", "starts for a second search with the learned potential PET-MAD and D3(BJ) (113 atoms): 265 s on 8 vCPUs (Intel Xeon).", "searches for saddles and their ends with a learned potential, and not DFT (113 atoms): 57 s on one shared H100.", "single points on a second search's paths with the learned potential PET-MAD and D3(BJ) (113 atoms): 138 s on 4 vCPUs (AMD EPYC).", "first guesses at the step's saddles with the learned potential PET-MAD and D3(BJ) (113 atoms): 538 s on 16 vCPUs (AMD EPYC).", "relaxations with a learned potential, and not DFT (113 atoms): 76 s on one shared H100.", "checks of the proposed structures with the learned potential PET-MAD and D3(BJ) (113 atoms): 28 s on 8 vCPUs (AMD EPYC).", "search for adsorbed complexes with the learned potential PET-MAD and D3(BJ), 2 runs (113 atoms): 422 to 712 s each on 16 vCPUs (AMD EPYC, Intel Xeon).", "single points of a molecule or a capped cluster in HSE06-D3(BJ), ωB97M-V, r²SCAN+rVV10, in a triple-zeta basis, in PySCF, 5 runs (2 to 13 atoms): 6 to 77 s each on 8 vCPUs (AMD EPYC, Intel Xeon).", "CCSD(T) of a molecule or a capped cluster in a triple-zeta basis, with MP2 in a quadruple-zeta one, in PySCF, 2 runs (2 to 11 atoms): 8 to 87 s each on 8 vCPUs (AMD EPYC).", "CCSD(T) of a molecule or a capped cluster in a triple-zeta basis, with MP2 in a quadruple-zeta one, in PySCF, 3 runs (13 atoms): 222 to 282 s each on 16 vCPUs (AMD EPYC, Intel Xeon)."]}